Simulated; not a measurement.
{"formula": "SbP5O14", "space_group": "Pnma", "property": "point defect", "of": {"defect": "Sn on Sb's site"}, "method": {"name": "r²SCAN supercell at one k-point, searched from several starting structures in PBEsol, relaxed in VASP, given its energies by single points in our DFT code, corrected for its size, and set against HSE06's band edges", "program": "VASP 6.6.1 for the supercells' structures, with our DFT code for their energies, our DFT code for the band edges and the permittivity, and pydefect 0.10.1 for the correction", "known_error": "Twenty donors' levels were 0.15 eV from measured ones on average, but the seven deeper than 0.1 eV were 0.4 off and the worst 1.4; formation energies were 0.5 eV off for Schottky and Frenkel pairs, nearly all in halides, and a like calculation of neutral oxygen vacancies was 0.8 eV off. All those tests but the oxygen vacancies' had VASP's energies for the supercells, and not our DFT code's. The cells weren't relaxed again in our DFT code, which would usually change the energies only slightly. A capture's relaxation and emission peak are more sensitive to that."}, "notes": ["Charges from +1 to −1 were calculated, in a supercell of 80 atoms whose images lie 8.7 Å apart. There, at one mean-value k-point, away from Γ, VASP relaxed nine defect structures with PBEsol, and then, with r²SCAN, the best at each charge that the defect held. A relaxation stops, often at its first step in the second functional, once it is predicted to gain under 4 meV more in the first or 8 meV in the second, and that gain is counted. One that runs out of steps may have up to 50 meV left. The size correction (after Kumagai and Oba) uses a static permittivity of 11 to 21 by axis.", "The remaining notes are on the crystal's structure and ground state.", "The gap in r²SCAN is typically 20 to 30% too narrow, by our tests.", "With spin–orbit coupling a gap in r²SCAN is usually too narrow, so it needn't be nearer the real one than the gap without."], "caution": "Some of these results are doubtful; see the notes after them.", "structure": {"cell": {"a": 8.739, "b": 12.884, "c": 9.117}, "sites": [["Sb", "4c", 0.0207, 0.25, 0.083], ["P", "4c", 0.435, 0.25, 0.0056], ["P", "8d", 0.0029, 0.582, 0.2999], ["P", "8d", 0.248, 0.5652, 0.7721], ["O", "4c", 0.2768, 0.25, 0.9492], ["O", "4c", 0.4707, 0.25, 0.165], ["O", "8d", 0.0059, 0.6305, 0.156], ["O", "8d", 0.0296, 0.1536, 0.5641], ["O", "8d", 0.1248, 0.5026, 0.6755], ["O", "8d", 0.1511, 0.1161, 0.1617], ["O", "8d", 0.1559, 0.526, 0.3491], ["O", "8d", 0.1737, 0.6259, 0.8893]], "relaxed_in": "r²SCAN", "starting_structure": "a guess, made by putting other elements into another crystal's structure, and relaxing or resizing it with learned potentials"}, "values": {"host_band_gap_eV": 6.32, "stable_charges": [1, 0, -1], "transition_levels": [{"charges": "+1/0", "above_valence_band_eV": 2.51, "below_conduction_band_eV": 3.82}, {"charges": "0/-1", "above_valence_band_eV": 2.76, "below_conduction_band_eV": 3.56}], "formation_energy_with_fermi_level_at_valence_band_top_eV": {"+1": -1.21, "0": 1.29, "-1": 4.05}, "formation_energy_with_fermi_level_in_mid_gap_eV": 0.89, "growth_for_these_energies": {"favours_the_defect": "most", "chemical_potentials_from_elements_at_0_K_eV": {"Sn": -1.62, "Sb": -0.64}, "in_equilibrium_with": ["elemental P", "solid P₂O₅ from the Materials Project", "solid SnP₂O₇ from the Materials Project"]}, "unpaired_electrons": {"+1": 0, "0": 1, "-1": 0}, "capture_of_a_carrier": {"charge_before": 0, "captures": "electron", "zero_phonon_line_eV": 3.56, "relaxation_energy_eV": 1.43, "mean_phonon_energy_meV": 76, "huang_rhys_factor": null, "classical_barrier_to_nonradiative_capture_eV": 0.79, "emission_peak_if_radiative_eV": 2.13, "emission_width_at_300_K_eV": 0.82}}, "ground_state": {"method": "r²SCAN", "program": "our DFT code", "energy_above_hull_meV_per_atom": 0, "magnetic_order": "none"}, "notes_on_the_results": {"notes": ["Aligned by the mean electrostatic potential, HSE06's valence-band top lies 0.61 eV below r²SCAN's, and its conduction-band bottom 0.30 eV above r²SCAN's, whose gap is 5.41 eV with the supercell's settings. These values leave out spin–orbit coupling, which narrows the ground state's gap by 0.14 eV. Unless it is said below, a deep level stays put while those edges move, so its depth changes by that edge's shift.", "The formation energies and levels are from single points in our DFT code with r²SCAN, at the same k-point, on the structures that VASP relaxed: the perfect cell's and the defect's at charges of +1, 0 and −1. The elements' energies are our DFT code's too, as the chemical potentials are. The structures, the spins, the orbitals that decide which states count and the relaxation that follows a capture are VASP's. So are r²SCAN's own gap and band edges above, and the energy by which the perfect crystal traps a carrier, which therefore compares only roughly with the energies here.", "At a charge of −1, it has 8 O at 2.38 to 2.67 Å, where Sb had 8 O at 2.19 to 2.68 Å. At a charge of 0, with one unpaired electron and 57% of the atoms' spin on one Sn, it has 8 O at 2.18 to 2.62 Å, where Sb had 8 O at 2.19 to 2.68 Å. At a charge of +1, it has 7 O at 2.10 to 2.32 Å, where Sb had 6 O at 2.19 to 2.55 Å (of which 1 O is now 2.65 Å away).", "At a charge of 0 the defect can capture an electron from the conduction-band bottom, which frees 3.56 eV. The atoms then move, by 4.5 amu^½ Å in mass-weighted distance, and give 1.43 eV to phonons, so the emission peaks at 2.13 eV. Of that relaxation, 0.48 eV is the correction for the cell's size, mostly for the ions' polarisation beyond it. The motion and its forces are only those within the cell. By the forces that set off that motion, the phonons' mean energy is 76 meV, and so the Huang–Rhys factor is 19. That makes the band 0.78 eV wide at half its height in the cold, and 0.82 eV at 300 K. The two states' parabolas cross 0.79 eV up, which is the classical barrier to capture without light. Any error in HSE06's gap passes into these energies. Stiff modes rule the phonons' mean energy, and far softer ones the atoms' motion, so that Huang–Rhys factor can't be trusted. The electron is taken from its band's edge, though by this method it first traps itself in this crystal, by 1.72 eV, which would lower the zero-phonon line by as much. In our tests in GaN, this method's emission peaks were 0.15 to 0.9 eV too low.", "O₂ is taken as no richer than at 1000 K and 1 bar, and all else is at 0 K. With the Fermi level less than 1.21 eV above the valence-band top, or less than 2.27 eV below the conduction-band bottom, its energy is below zero, so it would form until it had pushed the Fermi level back.", "Only the nearest neighbours are listed, so longer bonds may be left out. HSE06 often makes so wide a gap too narrow, by a few tenths of an eV or, in the widest, by over 2 eV, so levels may lie further from one edge or both than is given, and one just inside the true gap may be missed. The edges' error also passes into the formation energies of charged states, and of those with a shallow or localised carrier.", "The remaining notes are on the crystal's structure and ground state.", "The ground state's band edges weren't searched for again with spin–orbit coupling, so its gap with that may be too wide."]}, "run_times": {"this_property": ["Our DFT code, r²SCAN single point (80 atoms, 12 k-points): 10 s on 16 vCPUs (AMD EPYC).", "Our DFT code, HSE06 single point with band energies (80 atoms, 4 k-points, bands at 2 k-points): 5.6 min on 32 vCPUs (Intel Xeon).", "Our DFT code, r²SCAN single point with band energies (80 atoms, 24 k-points, bands at 4 k-points): 55 s on 16 vCPUs (Intel Xeon).", "Our DFT code, r²SCAN DFPT Γ-point phonons, permittivity and Born charges with their ground state (80 atoms, 12 k-points, further k-points of its own for the field's response): 4.3 min on 16 vCPUs (AMD EPYC).", "pydefect, finite-size charge corrections, 10 runs: 2 to 3 s each on 4 vCPUs (AMD EPYC), summing to 25 s.", "Our DFT code, r²SCAN single point, 4 runs (80 atoms, 1 k-point): from 23 s to 62 s (both of those: charged cell) on 4 vCPUs (Intel Xeon), summing to 2.6 min.", "Its runs, timed or not, include those on the perfect crystal, and any on an element, but not those behind its hull of competing phases."]}}